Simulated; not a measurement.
{"material": "monolayer MoSSe (S side down) on Ag(100)", "family": "contacts to monolayer semiconductors", "design": {"channel": "S-down-MoSSe", "contact": "Ag", "face": "(100)"}, "system": "monolayer MoSSe (S side down) on Ag(100)", "channel": "MoSSe (S side down)", "contact": "Ag", "contact_structure": "fcc", "contact_face": "(100)", "method": "One unstrained sheet on a slab of the contact, relaxed in r²SCAN+rVV10 by our DFT code, with 0.1 eV of Gaussian smearing, from a structure that the learned potential PET-MAD had chosen and relaxed. The Fermi level and the electrostatic potential are from r²SCAN+rVV10 single points in our DFT code. The work of separation is from r²SCAN+rVV10 single points on the whole and its two parts, in our DFT code. The free sheet's HSE06 band edges, from our DFT code, with corrections for spin–orbit coupling and the k-mesh from r²SCAN+rVV10 in VASP 6.6.1 (our patched build), are placed by the electrostatic potential at the sheet's innermost atoms. The values are the cells' weighted mean. The sheet can shift the work function even of this contact's underside, so that is taken from a single point on each bare slab, with the contact's atoms left in place, in r²SCAN+rVV10 in our DFT code. The change in the vacuum level is counted from that bare underside too, so it includes any change that the sheet makes by moving the contact's top atoms.", "check_against_measurements": {"summary": "Against published spectra of 18 monolayers on clean conductors (such as those of Bruix et al.), hole barriers were 0.20 eV off (root mean square, and 0.64 at worst), and the change from one channel to another 0.13 eV off, while three monolayer transistors' electron barriers (Xing et al. and Liu et al.) were 0.16 to 0.63 eV under the calculated ones. The change from one contact to another is much less sure: in those spectra it was 0.23 eV off, no better than predicting no change (0.20), and in devices, mostly of thicker flakes that were calculated as one sheet, it was 0.34 eV off against 0.42, a gain that rests on one laboratory's series, with only 5 of 14 large calculated changes measured at half their size or more. One more measured contact gave no result, as its relaxation didn't settle. A later comparison, with one spectrum each of MoSSe, WSSe, PtTe₂, phosphorene, arsenene and PbI₂ (such as that of Sakano et al.), was worse: their hole barriers were 0.38 eV off (0.73 for phosphorene), and a change of channel 0.41 eV, against 0.73 for predicting none. Beyond those, only the dichalcogenides of Mo and W, PtSe₂, InSe and GaSe were compared. The other properties, the metallic compounds and most of the other contacts weren't.", "properties": {"electron barrier": {"bar": "missed, with an error of 0.23 eV in a change of contact in spectra, against 0.20 for predicting no change, though it met the bar in devices and, over all the spectra, for a change of channel", "least_change_taken_as_resolved": "0.45 eV"}, "hole barrier": {"bar": "missed, with an error of 0.23 eV in a change of contact in spectra, against 0.20 for predicting no change, though it met the bar in devices and, over all the spectra, for a change of channel", "least_change_taken_as_resolved": "0.45 eV"}}, "failed": {"a barrier's change between two contacts, against spectra": "an error in a change of 0.23 eV, against a bar of 0.40 and 0.20 for predicting no change, though it beat that against devices"}}, "limits": "This is an ideal, clean and static contact to an undoped sheet, unlike a metal that is evaporated straight onto one. The free sheet's edges are moved rigidly, which leaves out the contact's screening of the gap and the mixing of their states. Barriers read from transistors can be far lower. Only pure Fe, Co and Ni have spin, and no charge density wave is looked for, though a contact's free top layer can relax into one. A thin slab's work function and the change in its vacuum level swing with its thickness, and the sheet can settle differently on each slab. Here the two slabs' changes are 0.13 eV apart (3.1% of the work function).", "notes": ["its edges are moved with the potential at its middle, so once carriers enter a band that lies on one side, the barriers can be off by about 0.3 eV"], "caution": "Some of these results are doubtful; see the notes after them.", "definitions": "The electron barrier is the sheet's conduction edge less the Fermi level, and the hole barrier the Fermi level less its valence edge. The spacing is between the two facing planes of atoms. The work of separation parts the two without letting either relax.", "free_sheet": {"structure": "Janus 2H", "lattice_A": [3.237, 3.237], "ionisation_energy_eV": 6.376, "electron_affinity_eV": 4.429}, "values": {"electron_barrier_eV": 0.319, "hole_barrier_eV": 1.628, "work_function_of_slab_underside_eV": 4.261, "vacuum_level_change_on_adding_sheet_eV": -0.216, "rigid_work_of_separation_J_per_m2": 0.801, "spacing_between_outer_planes_A": 2.572}, "cells": [{"contact_thickness": "5 planes", "contact_strains": [0.0293, -0.0276], "area_A2": 99.8, "weight": 0.5, "values": {"electron_barrier_eV": 0.34, "hole_barrier_eV": 1.607, "work_function_of_slab_underside_eV": 4.225, "vacuum_level_change_on_adding_sheet_eV": -0.15, "rigid_work_of_separation_J_per_m2": 0.814, "spacing_between_outer_planes_A": 2.569}, "largest_force_eV_per_A": 0.039, "structure_from_learned_potential": {"cell_A": [[-1.618, 8.409, 0.0], [-11.328, -2.803, 0.0], [0.0, 0.0, 28.032]], "symbols": ["Mo", "S", "Se", "Mo", "S", "Se", "Mo", "S", "Se", "Mo", "S", "Se", "Mo", "S", "Se", "Mo", "S", "Se", "Mo", "S", "Se", "Mo", "S", "Se", "Mo", "S", "Se", "Mo", "S", "Se", "Mo", "S", "Se", "Ag", "Ag", "Ag", "Ag", "Ag", "Ag", "Ag", "Ag", "Ag", "Ag", "Ag", "Ag", "Ag", "Ag", "Ag", "Ag", "Ag", "Ag", "Ag", "Ag", "Ag", "Ag", "Ag", "Ag", "Ag", "Ag", "Ag", "Ag", "Ag", "Ag", "Ag", "Ag", "Ag", "Ag", "Ag", "Ag", "Ag", "Ag", "Ag", "Ag", "Ag", "Ag", "Ag", "Ag", "Ag", "Ag", "Ag", "Ag", "Ag", "Ag", "Ag", "Ag", "Ag", "Ag", "Ag", "Ag", "Ag", "Ag", "Ag", "Ag"], "positions_A": [[-17.255, 5.74, 19.345], [-17.251, 7.605, 17.808], [-17.253, 7.607, 21.028], [-18.879, 8.536, 19.347], [-18.888, 10.396, 17.804], [-18.88, 10.405, 21.028], [-14.019, 5.75, 19.344], [-14.014, 7.626, 17.805], [-14.018, 7.617, 21.025], [-15.638, 8.553, 19.344], [-15.648, 10.413, 17.8], [-15.642, 10.415, 21.031], [-17.261, 11.338, 19.345], [-17.256, 13.215, 17.819], [-17.255, 13.214, 21.024], [-10.784, 5.745, 19.343], [-10.774, 7.621, 17.8], [-10.784, 7.61, 21.031], [-12.398, 8.553, 19.342], [-12.406, 10.42, 17.805], [-12.408, 10.417, 21.028], [-14.028, 11.35, 19.344], [-14.024, 13.229, 17.804], [-14.023, 13.221, 21.025], [-7.557, 5.725, 19.343], [-7.542, 7.601, 17.814], [-7.545, 7.6, 21.024], [-9.168, 8.541, 19.346], [-9.159, 10.399, 17.808], [-9.168, 10.407, 21.032], [-10.787, 11.344, 19.342], [-10.794, 13.21, 17.8], [-10.79, 13.211, 21.03], [-9.55, 3.522, 15.238], [-6.716, 4.242, 15.24], [-3.881, 4.902, 15.242], [-1.048, 5.58, 15.238], [-9.068, 0.701, 15.243], [-6.242, 1.422, 15.251], [-3.407, 2.081, 15.24], [-0.572, 2.761, 15.24], [-8.487, -2.088, 15.241], [-5.658, -1.369, 15.237], [-2.825, -0.707, 15.234], [0.013, -0.028, 15.239], [-11.261, 4.555, 13.208], [-8.429, 5.256, 13.208], [-5.597, 5.956, 13.208], [-2.765, 6.657, 13.208], [-10.721, 1.752, 13.208], [-7.889, 2.453, 13.208], [-5.057, 3.153, 13.208], [-2.225, 3.854, 13.208], [-10.182, -1.051, 13.208], [-7.35, -0.35, 13.208], [-4.518, 0.35, 13.208], [-1.686, 1.051, 13.208], [0.0, 0.0, 11.12], [-8.496, -2.102, 11.12], [-5.664, -1.402, 11.12], [-2.832, -0.701, 11.12], [-1.079, 5.606, 11.12], [-9.575, 3.504, 11.12], [-6.743, 4.204, 11.12], [-3.911, 4.905, 11.12], [-0.539, 2.803, 11.12], [-9.036, 0.701, 11.12], [-6.204, 1.402, 11.12], [-3.372, 2.102, 11.12], [-1.686, 1.051, 9.032], [-10.182, -1.051, 9.032], [-7.35, -0.35, 9.032], [-4.518, 0.35, 9.032], [-2.765, 6.657, 9.032], [-11.261, 4.555, 9.032], [-8.429, 5.256, 9.032], [-5.597, 5.956, 9.032], [-2.225, 3.854, 9.032], [-10.721, 1.752, 9.032], [-7.889, 2.453, 9.032], [-5.057, 3.153, 9.032], [-3.372, 2.102, 7.0], [-0.539, 2.803, 7.0], [-9.036, 0.701, 7.0], [-6.204, 1.402, 7.0], [-2.832, -0.701, 7.0], [0.0, 0.0, 7.0], [-8.496, -2.102, 7.0], [-5.664, -1.402, 7.0], [-3.911, 4.905, 7.0], [-1.079, 5.606, 7.0], [-9.575, 3.504, 7.0], [-6.743, 4.204, 7.0]]}, "structure_after_dft": {"cell_A": [[-1.618, 8.409, 0.0], [-11.328, -2.803, 0.0], [0.0, 0.0, 28.032]], "symbols": ["Mo", "S", "Se", "Mo", "S", "Se", "Mo", "S", "Se", "Mo", "S", "Se", "Mo", "S", "Se", "Mo", "S", "Se", "Mo", "S", "Se", "Mo", "S", "Se", "Mo", "S", "Se", "Mo", "S", "Se", "Mo", "S", "Se", "Ag", "Ag", "Ag", "Ag", "Ag", "Ag", "Ag", "Ag", "Ag", "Ag", "Ag", "Ag", "Ag", "Ag", "Ag", "Ag", "Ag", "Ag", "Ag", "Ag", "Ag", "Ag", "Ag", "Ag", "Ag", "Ag", "Ag", "Ag", "Ag", "Ag", "Ag", "Ag", "Ag", "Ag", "Ag", "Ag", "Ag", "Ag", "Ag", "Ag", "Ag", "Ag", "Ag", "Ag", "Ag", "Ag", "Ag", "Ag", "Ag", "Ag", "Ag", "Ag", "Ag", "Ag", "Ag", "Ag", "Ag", "Ag", "Ag", "Ag"], "positions_A": [[-17.254, 5.742, 19.316], [-17.244, 7.607, 17.776], [-17.248, 7.614, 21.009], [-18.868, 8.539, 19.313], [-18.889, 10.399, 17.773], [-18.877, 10.41, 21.006], [-14.022, 5.755, 19.309], [-14.011, 7.632, 17.771], [-14.013, 7.621, 21.005], [-15.632, 8.555, 19.312], [-15.653, 10.418, 17.77], [-15.637, 10.424, 20.999], [-17.264, 11.351, 19.31], [-17.264, 13.225, 17.782], [-17.254, 13.219, 21.007], [-10.786, 5.744, 19.306], [-10.769, 7.62, 17.765], [-10.78, 7.61, 21.001], [-12.393, 8.554, 19.308], [-12.397, 10.417, 17.764], [-12.402, 10.42, 21.001], [-14.02, 11.356, 19.303], [-14.03, 13.237, 17.769], [-14.022, 13.222, 20.998], [-7.55, 5.736, 19.314], [-7.537, 7.601, 17.777], [-7.543, 7.604, 21.011], [-9.154, 8.54, 19.311], [-9.147, 10.399, 17.768], [-9.161, 10.409, 21.005], [-10.778, 11.34, 19.308], [-10.787, 13.21, 17.769], [-10.79, 13.21, 21.0], [-9.552, 3.537, 15.205], [-6.707, 4.252, 15.207], [-3.863, 4.89, 15.199], [-1.041, 5.568, 15.193], [-9.078, 0.71, 15.201], [-6.261, 1.43, 15.201], [-3.434, 2.072, 15.207], [-0.588, 2.749, 15.209], [-8.483, -2.074, 15.199], [-5.668, -1.355, 15.206], [-2.816, -0.713, 15.199], [0.035, -0.04, 15.201], [-11.261, 4.555, 13.182], [-8.429, 5.256, 13.182], [-5.597, 5.956, 13.182], [-2.765, 6.657, 13.182], [-10.721, 1.752, 13.182], [-7.889, 2.453, 13.182], [-5.057, 3.153, 13.182], [-2.225, 3.854, 13.182], [-10.182, -1.051, 13.182], [-7.35, -0.35, 13.182], [-4.518, 0.35, 13.182], [-1.686, 1.051, 13.182], [0.0, 0.0, 11.136], [-8.496, -2.102, 11.136], [-5.664, -1.402, 11.136], [-2.832, -0.701, 11.136], [-1.079, 5.606, 11.136], [-9.575, 3.504, 11.136], [-6.743, 4.204, 11.136], [-3.911, 4.905, 11.136], [-0.539, 2.803, 11.136], [-9.036, 0.701, 11.136], [-6.204, 1.402, 11.136], [-3.372, 2.102, 11.136], [-1.686, 1.051, 9.093], [-10.182, -1.051, 9.093], [-7.35, -0.35, 9.093], [-4.518, 0.35, 9.093], [-2.765, 6.657, 9.093], [-11.261, 4.555, 9.093], [-8.429, 5.256, 9.093], [-5.597, 5.956, 9.093], [-2.225, 3.854, 9.093], [-10.721, 1.752, 9.093], [-7.889, 2.453, 9.093], [-5.057, 3.153, 9.093], [-3.372, 2.102, 7.086], [-0.539, 2.803, 7.086], [-9.036, 0.701, 7.086], [-6.204, 1.402, 7.086], [-2.832, -0.701, 7.086], [0.0, 0.0, 7.086], [-8.496, -2.102, 7.086], [-5.664, -1.402, 7.086], [-3.911, 4.905, 7.086], [-1.079, 5.606, 7.086], [-9.575, 3.504, 7.086], [-6.743, 4.204, 7.086]]}}, {"contact_thickness": "6 planes", "contact_strains": [0.0293, -0.0276], "area_A2": 99.8, "weight": 0.5, "values": {"electron_barrier_eV": 0.297, "hole_barrier_eV": 1.65, "work_function_of_slab_underside_eV": 4.298, "vacuum_level_change_on_adding_sheet_eV": -0.283, "rigid_work_of_separation_J_per_m2": 0.788, "spacing_between_outer_planes_A": 2.574}, "largest_force_eV_per_A": 0.037, "structure_from_learned_potential": {"cell_A": [[-1.618, 8.409, 0.0], [-11.328, -2.803, 0.0], [0.0, 0.0, 30.115]], "symbols": ["Mo", "S", "Se", "Mo", "S", "Se", "Mo", "S", "Se", "Mo", "S", "Se", "Mo", "S", "Se", "Mo", "S", "Se", "Mo", "S", "Se", "Mo", "S", "Se", "Mo", "S", "Se", "Mo", "S", "Se", "Mo", "S", "Se", "Ag", "Ag", "Ag", "Ag", "Ag", "Ag", "Ag", "Ag", "Ag", "Ag", "Ag", "Ag", "Ag", "Ag", "Ag", "Ag", "Ag", "Ag", "Ag", "Ag", "Ag", "Ag", "Ag", "Ag", "Ag", "Ag", "Ag", "Ag", "Ag", "Ag", "Ag", "Ag", "Ag", "Ag", "Ag", "Ag", "Ag", "Ag", "Ag", "Ag", "Ag", "Ag", "Ag", "Ag", "Ag", "Ag", "Ag", "Ag", "Ag", "Ag", "Ag", "Ag", "Ag", "Ag", "Ag", "Ag", "Ag", "Ag", "Ag", "Ag", "Ag", "Ag", "Ag", "Ag", "Ag", "Ag", "Ag", "Ag", "Ag", "Ag", "Ag", "Ag"], "positions_A": [[-9.954, 0.322, 21.426], [-9.948, 2.198, 19.885], [-9.958, 2.186, 23.113], [-11.574, 3.126, 21.425], [-11.584, 4.994, 19.887], [-11.58, 4.99, 23.114], [-6.728, 0.303, 21.426], [-6.712, 2.178, 19.892], [-6.72, 2.175, 23.109], [-8.34, 3.117, 21.428], [-8.338, 4.978, 19.892], [-8.344, 4.983, 23.114], [-9.964, 5.921, 21.426], [-9.962, 7.792, 19.881], [-9.962, 7.788, 23.113], [-3.488, 0.304, 21.43], [-3.48, 2.179, 19.904], [-3.482, 2.178, 23.109], [-5.102, 3.115, 21.429], [-5.099, 4.974, 19.889], [-5.101, 4.98, 23.115], [-6.723, 5.91, 21.429], [-6.73, 7.774, 19.89], [-6.725, 7.781, 23.111], [-0.251, 0.313, 21.431], [-0.247, 2.194, 19.894], [-0.246, 2.187, 23.108], [-1.864, 3.123, 21.429], [-1.86, 4.993, 19.889], [-1.863, 4.989, 23.111], [-3.486, 5.919, 21.429], [-3.494, 7.782, 19.889], [-3.487, 7.786, 23.113], [-9.605, 3.483, 17.324], [-6.78, 4.233, 17.329], [-3.946, 4.892, 17.326], [-1.113, 5.564, 17.32], [-9.032, 0.692, 17.323], [-6.206, 1.441, 17.323], [-3.37, 2.1, 17.317], [-0.535, 2.774, 17.318], [-8.463, -2.102, 17.318], [-5.635, -1.353, 17.324], [-2.798, -0.695, 17.322], [0.038, -0.024, 17.325], [-11.261, 4.555, 15.29], [-8.429, 5.256, 15.29], [-5.597, 5.956, 15.29], [-2.765, 6.657, 15.29], [-10.721, 1.752, 15.29], [-7.889, 2.453, 15.29], [-5.057, 3.153, 15.29], [-2.225, 3.854, 15.29], [-10.182, -1.051, 15.29], [-7.35, -0.35, 15.29], [-4.518, 0.35, 15.29], [-1.686, 1.051, 15.29], [0.0, 0.0, 13.202], [-8.496, -2.102, 13.202], [-5.664, -1.402, 13.202], [-2.832, -0.701, 13.202], [-1.079, 5.606, 13.202], [-9.575, 3.504, 13.202], [-6.743, 4.204, 13.202], [-3.911, 4.905, 13.202], [-0.539, 2.803, 13.202], [-9.036, 0.701, 13.202], [-6.204, 1.402, 13.202], [-3.372, 2.102, 13.202], [-1.686, 1.051, 11.12], [-10.182, -1.051, 11.12], [-7.35, -0.35, 11.12], [-4.518, 0.35, 11.12], [-2.765, 6.657, 11.12], [-11.261, 4.555, 11.12], [-8.429, 5.256, 11.12], [-5.597, 5.956, 11.12], [-2.225, 3.854, 11.12], [-10.721, 1.752, 11.12], [-7.889, 2.453, 11.12], [-5.057, 3.153, 11.12], [-3.372, 2.102, 9.033], [-0.539, 2.803, 9.033], [-9.036, 0.701, 9.033], [-6.204, 1.402, 9.033], [-2.832, -0.701, 9.033], [0.0, 0.0, 9.033], [-8.496, -2.102, 9.033], [-5.664, -1.402, 9.033], [-3.911, 4.905, 9.033], [-1.079, 5.606, 9.033], [-9.575, 3.504, 9.033], [-6.743, 4.204, 9.033], [-5.057, 3.153, 7.0], [-2.225, 3.854, 7.0], [-10.721, 1.752, 7.0], [-7.889, 2.453, 7.0], [-4.518, 0.35, 7.0], [-1.686, 1.051, 7.0], [-10.182, -1.051, 7.0], [-7.35, -0.35, 7.0], [-5.597, 5.956, 7.0], [-2.765, 6.657, 7.0], [-11.261, 4.555, 7.0], [-8.429, 5.256, 7.0]]}, "structure_after_dft": {"cell_A": [[-1.618, 8.409, 0.0], [-11.328, -2.803, 0.0], [0.0, 0.0, 30.115]], "symbols": ["Mo", "S", "Se", "Mo", "S", "Se", "Mo", "S", "Se", "Mo", "S", "Se", "Mo", "S", "Se", "Mo", "S", "Se", "Mo", "S", "Se", "Mo", "S", "Se", "Mo", "S", "Se", "Mo", "S", "Se", "Mo", "S", "Se", "Ag", "Ag", "Ag", "Ag", "Ag", "Ag", "Ag", "Ag", "Ag", "Ag", "Ag", "Ag", "Ag", "Ag", "Ag", "Ag", "Ag", "Ag", "Ag", "Ag", "Ag", "Ag", "Ag", "Ag", "Ag", "Ag", "Ag", "Ag", "Ag", "Ag", "Ag", "Ag", "Ag", "Ag", "Ag", "Ag", "Ag", "Ag", "Ag", "Ag", "Ag", "Ag", "Ag", "Ag", "Ag", "Ag", "Ag", "Ag", "Ag", "Ag", "Ag", "Ag", "Ag", "Ag", "Ag", "Ag", "Ag", "Ag", "Ag", "Ag", "Ag", "Ag", "Ag", "Ag", "Ag", "Ag", "Ag", "Ag", "Ag", "Ag", "Ag", "Ag"], "positions_A": [[-9.96, 0.325, 21.369], [-9.944, 2.202, 19.83], [-9.953, 2.19, 23.064], [-11.568, 3.131, 21.371], [-11.581, 4.997, 19.831], [-11.578, 4.998, 23.061], [-6.723, 0.308, 21.375], [-6.706, 2.175, 19.836], [-6.715, 2.179, 23.068], [-8.328, 3.118, 21.373], [-8.327, 4.976, 19.831], [-8.338, 4.986, 23.066], [-9.956, 5.919, 21.368], [-9.961, 7.795, 19.832], [-9.963, 7.788, 23.06], [-3.492, 0.313, 21.374], [-3.482, 2.185, 19.845], [-3.479, 2.184, 23.068], [-5.095, 3.115, 21.375], [-5.09, 4.976, 19.834], [-5.094, 4.987, 23.066], [-6.717, 5.911, 21.375], [-6.731, 7.773, 19.838], [-6.724, 7.783, 23.067], [-0.253, 0.325, 21.366], [-0.255, 2.207, 19.836], [-0.247, 2.192, 23.062], [-1.864, 3.13, 21.374], [-1.856, 5.002, 19.835], [-1.858, 4.999, 23.066], [-3.478, 5.926, 21.373], [-3.502, 7.791, 19.835], [-3.484, 7.796, 23.062], [-9.616, 3.49, 17.263], [-6.792, 4.244, 17.256], [-3.97, 4.892, 17.262], [-1.133, 5.544, 17.268], [-9.022, 0.701, 17.253], [-6.218, 1.457, 17.265], [-3.376, 2.104, 17.262], [-0.519, 2.755, 17.261], [-8.463, -2.091, 17.256], [-5.63, -1.34, 17.27], [-2.779, -0.695, 17.263], [0.054, -0.045, 17.254], [-11.261, 4.555, 15.244], [-8.429, 5.256, 15.244], [-5.597, 5.956, 15.244], [-2.765, 6.657, 15.244], [-10.721, 1.752, 15.244], [-7.889, 2.453, 15.244], [-5.057, 3.153, 15.244], [-2.225, 3.854, 15.244], [-10.182, -1.051, 15.244], [-7.35, -0.35, 15.244], [-4.518, 0.35, 15.244], [-1.686, 1.051, 15.244], [0.0, 0.0, 13.205], [-8.496, -2.102, 13.205], [-5.664, -1.402, 13.205], [-2.832, -0.701, 13.205], [-1.079, 5.606, 13.205], [-9.575, 3.504, 13.205], [-6.743, 4.204, 13.205], [-3.911, 4.905, 13.205], [-0.539, 2.803, 13.205], [-9.036, 0.701, 13.205], [-6.204, 1.402, 13.205], [-3.372, 2.102, 13.205], [-1.686, 1.051, 11.163], [-10.182, -1.051, 11.163], [-7.35, -0.35, 11.163], [-4.518, 0.35, 11.163], [-2.765, 6.657, 11.163], [-11.261, 4.555, 11.163], [-8.429, 5.256, 11.163], [-5.597, 5.956, 11.163], [-2.225, 3.854, 11.163], [-10.721, 1.752, 11.163], [-7.889, 2.453, 11.163], [-5.057, 3.153, 11.163], [-3.372, 2.102, 9.129], [-0.539, 2.803, 9.129], [-9.036, 0.701, 9.129], [-6.204, 1.402, 9.129], [-2.832, -0.701, 9.129], [0.0, 0.0, 9.129], [-8.496, -2.102, 9.129], [-5.664, -1.402, 9.129], [-3.911, 4.905, 9.129], [-1.079, 5.606, 9.129], [-9.575, 3.504, 9.129], [-6.743, 4.204, 9.129], [-5.057, 3.153, 7.121], [-2.225, 3.854, 7.121], [-10.721, 1.752, 7.121], [-7.889, 2.453, 7.121], [-4.518, 0.35, 7.121], [-1.686, 1.051, 7.121], [-10.182, -1.051, 7.121], [-7.35, -0.35, 7.121], [-5.597, 5.956, 7.121], [-2.765, 6.657, 7.121], [-11.261, 4.555, 7.121], [-8.429, 5.256, 7.121]]}}], "notes_on_the_results": {"notes": ["the sheet is polar, so its ionisation energy and affinity are those of the side that faces the contact; on the free sheet's far side the vacuum level differs from that side's by −0.74 eV, in r²SCAN+rVV10", "some of the sheet's atoms lie about a bond's length from the contact's, so mixed states may lie in its gap"]}, "run_times": ["starting structure from the learned potential PET-MAD, 2 runs (93 to 105 atoms): 42 to 52 s each on 16 vCPUs (AMD EPYC).", "r²SCAN+rVV10 relaxation in our DFT code (93 atoms): 424 s on 16 vCPUs (AMD EPYC).", "r²SCAN+rVV10 single point in our DFT code, 2 runs (93 to 105 atoms): 231 to 283 s each on 60 vCPUs (AMD EPYC, Intel Xeon).", "r²SCAN+rVV10 single points on the whole and its two parts in our DFT code (93 atoms): 337 s on 16 vCPUs (Intel Xeon).", "r²SCAN+rVV10 relaxation in our DFT code (105 atoms): 442 s on 60 vCPUs (Intel Xeon).", "r²SCAN+rVV10 single points on the whole and its two parts in our DFT code (105 atoms): 166 s on 60 vCPUs (AMD EPYC).", "single point in r²SCAN+rVV10, in our DFT code, 2 runs (60 to 72 atoms): 66 to 291 s each on 16 vCPUs (AMD EPYC, Intel Xeon)."]}